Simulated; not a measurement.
{"formula": "Zr2Co12Si7", "space_group": "P-6", "property": "electric field gradients and quadrupole couplings", "method": {"name": "r²SCAN", "program": "dft", "known_error": "In our tests on 74 crystals, none a known magnet or with a U, 83 quadrupole couplings lay typically 10% from the measured ones, but small ones can be far off, and in four salts with nearly degenerate d orbitals Fe's Mössbauer splittings were mostly 1.6 to 3 times too large."}, "notes": ["The gradients are for atoms at rest. Vzz is the tensor's principal value of largest size. A coupling is the size of eQVzz/h, for the isotope's tabulated quadrupole moment Q (Stone, IAEA, INDC(NDS)-0833, 2021). A site's number counts its element's sites in the structure's order.", "The remaining notes are on the crystal's structure and ground state.", "r²SCAN puts the magnetic metals Cr, Fe and Co too low in energy beside many of their compounds, so one that has been made can seem unstable, most of all where that element is among its competing phases.", "r²SCAN can give a metal moments that are too large, or that the real one lacks, and can choose the wrong order."], "caution": "Some of these results are doubtful; see the notes after them.", "structure": {"cell": {"a": 8.957, "c": 3.605}, "sites": [["Zr", "1a", 0, 0, 0], ["Zr", "1d", "1/3", "2/3", 0.5], ["Co", "3j", 0.1018, 0.39, 0], ["Co", "3j", 0.3864, 0.2066, 0], ["Co", "3k", 0.0482, 0.7656, 0.5], ["Co", "3k", 0.5516, 0.1193, 0.5], ["Si", "1e", "2/3", "1/3", 0], ["Si", "3j", 0.0712, 0.6218, 0], ["Si", "3k", 0.2614, 0.0409, 0.5]], "relaxed_in": "r²SCAN", "starting_structure": "a calculated one from the Alexandria database"}, "values": {"sites": {"Zr1": {"Vzz_1e21_V_per_m2": 0.28, "asymmetry": 0.97, "isotope": "91Zr", "quadrupole_coupling_size_MHz": 1.18, "highest_NQR_line_MHz": 0.315}, "Zr2": {"Vzz_1e21_V_per_m2": -3.18, "asymmetry": 0.13, "isotope": "91Zr", "quadrupole_coupling_size_MHz": 13.5, "highest_NQR_line_MHz": 4.05}, "Co1": {"Vzz_1e21_V_per_m2": -2.45, "asymmetry": 0.12, "Vzz_axis": "at right angles to c", "isotope": "59Co", "quadrupole_coupling_size_MHz": 24.9, "highest_NQR_line_MHz": 5.33}, "Co2": {"Vzz_1e21_V_per_m2": -1.89, "asymmetry": 0.54, "Vzz_axis": "at right angles to c (towards a neighbouring Si)", "isotope": "59Co", "quadrupole_coupling_size_MHz": 19.2, "highest_NQR_line_MHz": 3.99}, "Co3": {"Vzz_1e21_V_per_m2": -1.51, "asymmetry": 0.66, "Vzz_axis": "at right angles to c", "isotope": "59Co", "quadrupole_coupling_size_MHz": 15.3, "highest_NQR_line_MHz": 3.13}, "Co4": {"Vzz_1e21_V_per_m2": 5.54, "asymmetry": 0.78, "Vzz_axis": "at right angles to c", "isotope": "59Co", "quadrupole_coupling_size_MHz": 56.3, "highest_NQR_line_MHz": 11.3}, "Si1": {"Vzz_1e21_V_per_m2": 2.14, "asymmetry": 0.05}, "Si2": {"Vzz_1e21_V_per_m2": -1.99, "asymmetry": 0.15}, "Si3": {"Vzz_1e21_V_per_m2": 1.86, "asymmetry": 0.13}}}, "ground_state": {"method": "r²SCAN", "program": "dft", "energy_above_hull_meV_per_atom": 9, "magnetic_order": "antiferromagnetic", "kind_of_order_is_decided_in_this_method": false}, "notes_on_the_results": {"notes": ["By Löwdin's projections, Co1's d orbitals hold 7.98 electrons, and dxy + dx²−y² − (dxz + dyz)/2 − dz² is −0.01, with z along the axis of Vzz; Co2's d orbitals hold 8.02 electrons, and dxy + dx²−y² − (dxz + dyz)/2 − dz² is −0.01, with z along the axis of Vzz; Co4's d orbitals hold 7.87 electrons, and dxy + dx²−y² − (dxz + dyz)/2 − dz² is +0.13, with z along the axis of Vzz. These counts move charge from anions to cations, so they compare only between sites with like neighbours, and to about 0.03 electron. A positive imbalance makes Vzz more positive, but uneven p orbitals, which aren't counted, often outweigh it.", "At Zr1, Zr2, Si1, Si2 and Si3, a coarser mesh of k-points may change the gradient by up to a quarter, or by 0.04 × 10²¹ V/m² where it is small.", "The gradients are those of the magnetic state, whose order, uneven filling of the orbitals or slight distortion can give a site a gradient or an asymmetry that the structure's symmetry forbids. Where it makes a site's atoms differ, the largest is given. Vzz runs from −2.45 to −2.26 at Co1, from −1.89 to −1.28 at Co2, from −1.51 to −1.17 at Co3, from +5.17 to +5.54 at Co4 and from −1.99 to −1.69 at Si2. An NQR line leaves out the hyperfine field of that order, which would split it.", "Where the asymmetry is near 1, Vzz's sign and axis say little.", "The remaining notes are on the crystal's structure and ground state.", "The magnetic order is undecided, since the lowest states are too close to rank with confidence."]}, "run_times": {"this_property": ["r²SCAN single point with electric field gradients, 2 runs (42 atoms, spin-polarised): 3.4 min (108 k-points) and 8.0 min (192 k-points) on 16 vCPUs (AMD EPYC).", "r²SCAN single point (42 atoms, 252 k-points, spin-polarised): 22 min on 16 vCPUs (AMD EPYC).", "Together these used 8.8 vCPU-hours."]}}